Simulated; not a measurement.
{"formula": "PuNiC2", "space_group": "Amm2", "property": "plasma frequency and Fermi velocity", "method": {"name": "r²SCAN", "program": "The DFT code and BoltzTraP2 26.3.1", "known_error": "In our tests on 28 metals, its plasma frequencies missed the measured ones by 13% in the median and were mostly too high, most of all in the magnets Fe and FeSn, at 1.7 and 2.6 times the measured."}, "notes": ["BoltzTraP2 interpolated the bands from 815 irreducible k-points. The sums over the Fermi surface are at 300 K, without spin–orbit coupling. The plasma frequency is Drude's, unscreened. All electrons are taken to have one mean free path λ, which isn't calculated. Correlations that make electrons heavier are left out.", "In reality an actinide's 5f bands are much changed by spin–orbit coupling and by correlation, which are left out, so these figures are only a rough guide wherever those bands reach the Fermi level.", "These are the figures of the magnetic order that is given, and can change much with that order.", "The remaining notes are on the crystal's structure and ground state.", "A partly filled 5f shell has several states in r²SCAN, and a calculation can end in one that is up to 0.1 eV per atom above the lowest, with another gap and another ranking of the magnetic orders. In our tests, r²SCAN's volumes for metals with moments on plutonium ran from 6% too small to 10% too large.", "The ground state's moments on plutonium are the spins alone, without the orbital moments that spin–orbit coupling brings. The real moments on plutonium, and their order, may be quite different, and in many such metals they vanish.", "DFT can miss strong correlation in the 5f bands of plutonium, so the real states at the Fermi level may be quite different.", "r²SCAN can give a metal moments that are too large, or that the real one lacks, and can choose the wrong order."], "caution": "The crystal's structure or ground state is in some doubt; see the notes after the results.", "values": {"plasma_frequency_eV": 0.95, "rms_fermi_velocity_1e5_m_per_s": 1.09, "resistivity_times_mean_free_path_1e-16_ohm_m2": 65.7, "lowest_plasma_frequency_eV": 0.78, "highest_plasma_frequency_eV": 1.03, "resistivity_times_mean_free_path_along_best_axis_1e-16_ohm_m2": 58.6, "resistivity_times_mean_free_path_along_worst_axis_1e-16_ohm_m2": 84.8}, "structure": {"cell": {"a": 3.747, "b": 4.53, "c": 5.982}, "sites": [["Pu", "2a", 0, 0, 0], ["Ni", "2b", 0.5, 0, 0.3908], ["C", "4e", 0.5, 0.1518, 0.6996]], "relaxed_in": "r²SCAN", "starting_structure": "a calculated one from the Materials Project"}, "ground_state": {"method": "r²SCAN", "program": "dft", "energy_above_hull_meV_per_atom": 0, "magnetic_order": "antiferromagnetic"}, "notes_on_the_results": {"notes": ["The plasma frequency is 1.03 eV along b, 1.01 along c and 0.78 along a, with a root mean square of 0.95. On their own k-mesh, these sums have 0.37 states per eV and atom at the Fermi level.", "The resistivity times λ is 58.6 × 10⁻¹⁶ Ω m² along b, 59.4 along c and 84.8 along a, with a harmonic mean of 65.7.", "The remaining notes are on the crystal's structure and ground state.", "Spin–orbit coupling takes the ground state's density of states at the Fermi level from 0.46 to 0.66 per eV per atom. So large a change may come from a sharp peak, and is then unreliable."]}, "run_times": {"this_property": ["r²SCAN single point with band energies, 5 runs (8 atoms, 980 k-points, spin-polarised): from 48 s to 90 s (both of those: bands at 320 k-points) on 16 vCPUs (AMD EPYC), summing to 5.8 min.", "BoltzTraP2, band interpolation and Boltzmann transport, 3 runs (8 atoms, 10 bands): from 7 s (129 irreducible k-points) to 8 s (815 irreducible k-points) on 4 vCPUs (AMD EPYC), summing to 22 s.", "Together these used 94 vCPU-minutes."]}}